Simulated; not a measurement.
{"formula": "AlN", "space_group": "F-43m", "property": "point defect", "of": {"defect": "V on Al's site"}, "method": {"name": "r²SCAN supercell at one k-point, searched from several starting structures in PBEsol, relaxed in VASP, given its energies by single points in our DFT code, corrected for its size, and set against HSE06's band edges", "program": "VASP 6.6.1 for the supercells' structures, with our DFT code for their energies, our DFT code for the band edges and the permittivity, and pydefect 0.10.1 for the correction", "known_error": "Twenty-nine levels of Ti to Cu, nearly all in tetrahedral semiconductors, were 0.2 eV from measured ones on average, but both in gaps of over 3.5 eV were 0.8 too high; formation energies were 0.5 eV off for Schottky and Frenkel pairs, nearly all in halides, and a like calculation of neutral oxygen vacancies was 0.8 eV off. All those tests but the oxygen vacancies' had VASP's energies for the supercells, and not our DFT code's. The cells weren't relaxed again in our DFT code, which would usually change the energies only slightly. A capture's relaxation and emission peak are more sensitive to that."}, "notes": ["Aligned by the mean electrostatic potential, HSE06's valence-band top lies 0.68 eV below r²SCAN's, and its conduction-band bottom 0.06 eV below r²SCAN's, whose gap is 3.93 eV with the supercell's settings. Unless it is said below, a deep level stays put while those edges move, so its depth changes by that edge's shift.", "Where V has a partly filled d or f shell, its levels are less sure, since r²SCAN misplaces such a shell.", "The remaining notes are on the crystal's structure and ground state.", "The gap in r²SCAN is typically 20 to 30% too narrow, by our tests."], "caution": "Some of these results are doubtful; see the notes after them.", "values": {"host_band_gap_eV": 4.55, "stable_charges": [2, 1, 0], "transition_levels": [{"charges": "+2/+1", "above_valence_band_eV": 1.99, "below_conduction_band_eV": 2.57}, {"charges": "+1/0", "above_valence_band_eV": 2.88, "below_conduction_band_eV": 1.67}], "formation_energy_with_fermi_level_at_valence_band_top_eV": {"+2": -3.18, "+1": -1.19, "0": 1.7, "-1": 6.5}, "formation_energy_with_fermi_level_in_mid_gap_eV": 1.09, "growth_for_these_energies": {"favours_the_defect": "most", "chemical_potentials_from_elements_at_0_K_eV": {"V": -0.57, "Al": -1.07}, "in_equilibrium_with": ["solid VN from the Materials Project"]}, "unpaired_electrons": {"+2": 0, "+1": 1, "0": 2}, "capture_of_a_carrier": {"charge_before": 2, "captures": "electron", "zero_phonon_line_eV": 2.56, "relaxation_energy_eV": 0.74, "mean_phonon_energy_meV": 99, "huang_rhys_factor": null, "classical_barrier_to_nonradiative_capture_eV": null, "emission_peak_if_radiative_eV": 1.82, "emission_width_at_300_K_eV": 0.65}}, "structure": {"cell": {"a": 4.37}, "sites": [["Al", "4a", 0, 0, 0], ["N", "4c", 0.25, 0.25, 0.25]], "relaxed_in": "r²SCAN", "starting_structure": "a calculated one from the Materials Cloud three-dimensional crystals database, as copied in the data set Massive Atomic Diversity"}, "ground_state": {"method": "r²SCAN", "program": "our DFT code", "energy_above_hull_meV_per_atom": 24, "magnetic_order": "none"}, "notes_on_the_results": {"notes": ["Charges from +2 to −4 were calculated, in a supercell of 72 atoms whose images lie 9.8 Å apart. There, at one mean-value k-point, away from Γ, VASP relaxed 31 defect structures with PBEsol, and then, with r²SCAN, the best at each charge that the defect held. A relaxation stops, often at its first step in the second functional, once it is predicted to gain under 4 meV more in the first or 8 meV in the second, and that gain is counted. One that runs out of steps may have up to 50 meV left. The size correction (after Kumagai and Oba) uses a static permittivity of 8.0.", "The formation energies and levels are from single points in our DFT code with r²SCAN, at the same k-point, on the structures that VASP relaxed: the perfect cell's and the defect's at charges of +2, +1, 0, −1, −2 and −3. The elements' energies are our DFT code's too, as the chemical potentials are. The structures, the spins, the orbitals that decide which states count and the relaxation that follows a capture are VASP's. So are r²SCAN's own gap and band edges above. Any other structure's energy is VASP's, plus the two codes' difference at the nearest of those charges.", "No negative state was found to be stable in the gap (though the crossing (0/−1) lies only 0.25 eV inside the conduction band).", "At a charge of +2, it has 4 N at 1.82 Å, where Al had 4 N at 1.89 Å. At a charge of +1, with one unpaired electron and 92% of the atoms' spin on one V, it has 4 N at 1.90 Å, where Al had 4 N at 1.89 Å. At a charge of 0, with two unpaired electrons and 96% of the atoms' spin on one V, it has 4 N at 1.99 Å, where Al had 4 N at 1.89 Å.", "At a charge of +2 the defect can capture an electron from the conduction-band bottom, which frees 2.56 eV. The atoms then move, by 0.8 amu^½ Å in mass-weighted distance, and give 0.74 eV to phonons, so the emission peaks at 1.82 eV. Of that relaxation, 0.24 eV is the correction for the cell's size, mostly for the ions' polarisation beyond it. The motion and its forces are only those within the cell. By the forces that set off that motion, the phonons' mean energy is 99 meV. That makes the band 0.64 eV wide at half its height in the cold, and 0.65 eV at 300 K. The classical barrier to capture and the Huang–Rhys factor are too sensitive to the small forces that were left on the initial structure to be given. Any error in HSE06's gap passes into these energies. Stiff modes rule the phonons' mean energy, so a Huang–Rhys factor made from it would be a lower bound. This isn't the light of a transition within V's own d or f shells, which wasn't calculated. In our tests in GaN, this method's emission peaks were 0.15 to 0.9 eV too low.", "With the Fermi level at the valence-band top, the formation energy is 11.95 eV at a charge of −2 and 17.97 eV at −3. By these runs those charges are never stable, and in a larger cell the defect may not keep them.", "N₂ is taken as no richer than at 1000 K and 1 bar, and all else is at 0 K. With the Fermi level less than 1.59 eV above the valence-band top its energy is below zero, so it would form until it had pushed the Fermi level back.", "Only the nearest neighbours are listed, so longer bonds may be left out. HSE06 often makes so wide a gap too narrow, by a few tenths of an eV or, in the widest, by over 2 eV, so levels may lie further from one edge or both than is given, and one just inside the true gap may be missed. The edges' error also passes into the formation energies of charged states, and of those with a shallow or localised carrier.", "The remaining notes are on the crystal's structure and ground state.", "The crystal lies 24 meV per atom above another structure of this formula, a measured one (COD 9008860) in space group P6_3mc."]}, "run_times": {"this_property": ["Our DFT code, r²SCAN single point, 8 runs: from 3 s (2 atoms, 432 k-points) to 94 s (72 atoms, 1 k-point, spin-polarised, charged cell) on 4 vCPUs (Intel Xeon), summing to 5.6 min.", "Our DFT code, HSE06 single point with band energies (2 atoms, 6×6×6 k-mesh, bands at 1 k-point): 2 s on 16 vCPUs (Intel Xeon).", "Our DFT code, r²SCAN single point with band energies (2 atoms, 10×10×10 k-mesh, bands at 4 k-points): 6 s on 4 vCPUs (Intel Xeon).", "Our DFT code, r²SCAN DFPT Γ-point phonons, permittivity and Born charges with their ground state (2 atoms, 432 k-points, further k-points of its own for the field's response): 6 s on 4 vCPUs (Intel Xeon).", "pydefect, finite-size charge corrections, 33 runs: 2 to 4 s each on 4 vCPUs, summing to 83 s.", "Its runs, timed or not, include those on the perfect crystal, and any on an element, but not those behind its hull of competing phases."]}}